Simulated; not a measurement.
{"formula": "Y3Co3In", "space_group": "Cmcm", "property": "altermagnetism and spin splitting", "method": {"name": "r²SCAN", "program": "dft", "known_error": "Its classing of a given order agreed with a second analysis for all 137 antiferromagnets in our tests, so it is as sure as the calculated order and structure."}, "notes": ["The remaining notes are on the crystal's structure and ground state.", "r²SCAN puts the magnetic metals Cr, Fe and Co too low in energy beside many of their compounds, so one that has been made can seem unstable, most of all where that element is among its competing phases.", "r²SCAN can give a metal moments that are too large, or that the real one lacks, and can choose the wrong order."], "values": {"is_altermagnet": false, "largest_spin_moment_within_a_sphere_μB": 1.39}, "structure": {"cell": {"a": 4.319, "b": 10.029, "c": 13.106}, "sites": [["Y", "4c", 0, 0.0126, 0.25], ["Y", "8f", 0, 0.2987, 0.1046], ["Co", "4c", 0, 0.7096, 0.25], ["Co", "8f", 0, 0.4056, 0.6047], ["In", "4a", 0, 0, 0]], "relaxed_in": "r²SCAN", "starting_structure": "a calculated one from the Open Quantum Materials Database"}, "ground_state": {"method": "r²SCAN", "program": "dft", "energy_above_hull_meV_per_atom": 100, "magnetic_order": "antiferromagnetic"}, "notes_on_the_results": {"notes": ["In the calculated order, spins are parallel out to 4.32 Å, and opposed in all of the Co2–Co2 pairs at 4.68 Å and in all of the Co1–Co2 pairs at 4.81 Å. An element's sites are numbered as they come in the structure. The real crystal's pattern can be another.", "It isn't an altermagnet, since a translation takes one spin's atoms to the other's, which makes the two spins' bands the same at every k-point. None of the orders that were searched is one."]}}